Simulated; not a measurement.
{"formula": "Nb2MnNi3", "space_group": "P6_3/mmc", "property": "magnetocrystalline anisotropy and orbital moments", "method": {"name": "r²SCAN with spin–orbit coupling, in the projected form, by second variation, summed by tetrahedra", "program": "dft", "known_error": "On 20 ferromagnetic metals in our tests, given their measured structures and orders, it had the measured easy direction for 16 and the anisotropy constant within a factor of two for 10, but another order can reverse its sign. r²SCAN has no unique form for spins that can tilt. On 60 random magnets with small cells, in the DFT code but with smearing, older PAW data and coarser k-meshes, the spin–orbit part in its multicollinear form, which we trust less, differed from the projected form's by a median of 21%, and had the other sign for 6. In the projected form, second variation came within 10% of self-consistent runs for 56 of the 58 of those that had both."}, "notes": ["The anisotropy is for 0 K, and includes the dipolar energy. We haven't tested the orbital moments against measurements.", "The remaining notes are on the crystal's structure and ground state.", "r²SCAN can give a metal moments that are too large, or that the real one lacks, and can choose the wrong order."], "values": {"anisotropy_constant_MJ_per_m3": -1.17, "anisotropy_energy_meV_per_magnetic_atom": -0.58, "easy_plane_at_right_angles_to": "c", "direction_is_clear_of_the_k_point_error": true, "field_that_turns_it_out_of_the_plane_T": 7.6, "spin_magnetisation_T": 0.39, "orbital_moments_μB": {"spins along c": {"Nb": -0.003, "Mn": 0.004, "Ni": 0.017}, "spins along a": {"Nb": -0.003, "Mn": 0.015, "Ni": 0.009}}}, "structure": {"cell": {"a": 4.855, "c": 7.775}, "sites": [["Nb", "4f", "1/3", "2/3", 0.0639], ["Mn", "2a", 0, 0, 0], ["Ni", "6h", 0.8288, 0.6576, 0.25]], "relaxed_in": "r²SCAN", "starting_structure": "a calculated one from the Alexandria database"}, "ground_state": {"method": "r²SCAN", "program": "dft", "energy_above_hull_meV_per_atom": 53, "magnetic_order": "ferromagnetic"}, "notes_on_the_results": {"notes": ["Spin–orbit coupling is added to the collinear state by second variation. In r²SCAN the spin moments within atomic spheres are Nb −0.46, Mn 3.12, Ni 0.30 μB. The magnetic atoms are taken to be those of Mn.", "The spins lie in the plane at right angles to c. Along c they cost 0.58 meV per magnetic atom more, so K = −1.17 MJ/m³, to within about 0.02 from the k-points and how they are summed.", "In meV per magnetic atom, the energy along a less that along c is made of −0.63 from spin–orbit coupling in second variation with smearing, +0.00 from removing the smearing and +0.06 from the dipolar fields between the atoms (without a sample's shape). Half the change in each element's spin–orbit energy is Nb −0.26, Mn −0.26, Ni −0.10. That splits what two elements cause together equally between them, and would add up to the first part if second order were exact.", "Orbital moments are means over a site's atoms, projected on orthogonalised (Löwdin) atomic orbitals, in second variation, and positive where parallel to the atom's spin.", "As a magnet it has no easy axis, and so no magnetic hardness.", "The dipolar part is summed over the spin density of the run without spin–orbit coupling. It leaves out each atom's field on itself, taking an atom to be all the points that lie nearest to it.", "In its projected form, r²SCAN sees the spin density only along the direction that is being tested, so a tilt of the spins away from that direction has no exchange field.", "The finest k-mesh has 2,560 points. The directions' energies are summed on it by tetrahedra, which have no smearing but converge more slowly with the k-mesh. The density, the spin and orbital moments and the elements' shares have a Gaussian smearing of 0.1 eV. The PAW data and the cutoff, of 528 eV, are the defaults of the DFT code."]}, "run_times": {"this_property": ["r²SCAN single point (12 atoms, 320 k-points, spin-polarised): 32 s on 4 vCPUs (Intel Xeon).", "NumPy and SciPy, dipolar sum over the spin density: 8 s on 4 vCPUs (Intel Xeon).", "r²SCAN single point with force-theorem magnetic anisotropy, continued from the converged state (12 atoms, 320 k-points, 2,560-point k-mesh for the non-self-consistent bands, spin-polarised): 4.9 min on 4 vCPUs (Intel Xeon).", "Together these used 22 vCPU-minutes."]}}